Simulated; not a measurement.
{"formula": "KCuMnSe3", "space_group": "P2_1/m", "property": "orbital make-up of the electronic states", "method": {"name": "r²SCAN, with Löwdin's projections of the states", "program": "our DFT code", "known_error": "In our tests on 61 crystals, our DFT code and VASP agreed within 0.05 eV on a centre and 1 point on a share nine times in ten, but another choice of orbitals often changes a share by 10 to 60% of itself, and typically moves a centre by 0.1 eV, or by 0.3 for an early metal's d and 0.7 for a metal's p."}, "notes": ["Our DFT code projects the states on free atoms' orbitals, made orthogonal by Löwdin's method, and our own script averages over energy, so counts and shares are approximate.", "A shell's centre is the mean energy of the middle 80% of its filled states, over all its element's atoms, and its marks are the means around their 10% and 90% points. Its count includes its share of the bonds, so a formally empty shell has one too.", "Energies are from the Fermi level, and states are counted down to −12 eV, or −17 for K 3p and Se 4p. A shell may have gaps between its marks, so its centre is a mean and needn't be a level. Weight in a distant band can pull a mark far out, and the centre too.", "Densities of states are of both spins, and are converged to about 5%, except beside narrow peaks and in dips. Those at the Fermi level are averaged over about 0.1 eV, so beside a steep edge they take in its tail.", "The empty d shell of K isn't projected on, though those of Ca, Sr and Ba are. So the other atoms' figures take in part of that weight, and can read up to about a fifth higher than they would beside one of those three.", "The rest of the states lies in shells that aren't named, such as most elements' outer s, or in no orbital, as between the atoms. Most metals' empty p shells aren't projected on, so their neighbours' counts and shares take in part of that weight.", "These states are calculated without spin–orbit coupling, which would split Se 4p.", "The remaining notes are on the crystal's structure and ground state.", "Without a U, r²SCAN can turn an insulating sulfide or selenide with moments into a metal, as r²SCAN did GaV₄S₈ in our tests, though most such metals had no gap in HSE06 either.", "r²SCAN can give a metal moments that are too large, or that the real one lacks, and can choose the wrong order."], "structure": {"cell": {"a": 8.513, "b": 3.793, "c": 9.29, "beta": 111.2}, "sites": [["K", "2e", 0.222, 0.25, 0.261], ["Cu", "2e", 0.0726, 0.25, 0.5946], ["Mn", "2e", 0.6786, 0.25, 0.1494], ["Se", "2e", 0.1277, 0.25, 0.869], ["Se", "2e", 0.5278, 0.25, 0.8603], ["Se", "2e", 0.7673, 0.25, 0.4412]], "relaxed_in": "r²SCAN", "starting_structure": "a calculated one from the Alexandria database"}, "values": {"filled_shells": {"K 3p": {"electrons_per_atom": 6.0, "centre_eV": -14.38, "lower_mark_eV": -14.6, "upper_mark_eV": -14.0}, "Cu 3d": {"electrons_per_atom": 9.7, "centre_eV": -2.49, "lower_mark_eV": -3.9, "upper_mark_eV": -1.0}, "Mn 3d": {"electrons_per_atom": 5.3, "centre_eV": -3.65, "lower_mark_eV": -4.9, "upper_mark_eV": -2.0}, "Se 4p": {"electrons_per_atom": 4.8, "centre_eV": -3.13, "lower_mark_eV": -5.2, "upper_mark_eV": -0.8}}, "states_at_the_fermi_level_per_eV_per_atom": 0.39, "mean_states_per_eV_per_atom_in_ranges_from_the_fermi_level": {"−1.5 to 0 eV": 0.61, "−0.3 to 0 eV": 0.3, "0 to 0.3 eV": 0.42, "0 to 1.5 eV": 0.32}, "shares_at_the_fermi_level_percent": {"Se 4p": 64, "Mn 3d": 18, "Cu 3d": 12, "the rest": 5}, "states_at_the_fermi_level_per_eV_per_atom_of_its_element": {"Cu 3d": 0.28, "Mn 3d": 0.43, "Se 4p": 0.5}}, "ground_state": {"method": "r²SCAN", "program": "our DFT code", "energy_above_hull_meV_per_atom": 17, "magnetic_order": "ferromagnetic"}, "notes_on_the_results": {"notes": ["Within 1.5 eV of the Fermi level the density of states, per eV and atom and averaged over about 0.1 eV, is highest (1.14) at −1.00 eV. It stays above half of that from −1.83 to −0.68 eV, which reaches beyond those 1.5 eV. Within 1.5 eV of the Fermi level it is lowest (0.041) at +0.90 eV."]}, "run_times": {"this_property": ["Our DFT code, r²SCAN single point with density of states (12 atoms, 180 k-points, 1,224-point k-mesh for the density of states, spin-polarised): 3.6 min on 16 vCPUs (Intel Xeon)."]}}